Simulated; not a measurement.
{"formula": "SnS", "space_group": "Cmcm", "property": "point defect", "of": {"defect": "Sb on Sn's site"}, "method": {"name": "HSE06 supercell at one k-point, with the atoms held where r²SCAN+rVV10 left them after a search in PBEsol, and corrected for its size", "program": "VASP 6.6.1, with our DFT code for the band gap and the permittivities, and pydefect 0.10.1 for the correction", "known_error": "Twenty donors' levels were 0.13 eV from measured ones on average, but the eight deeper than 0.1 eV were 0.3 off and the worst 1.2."}, "notes": ["Charges from +1 to −1 were calculated, in a supercell of 48 atoms whose images lie 11.6 Å apart. There, at one mean-value k-point, away from Γ, VASP relaxed nine defect structures with PBEsol, and then, with r²SCAN+rVV10, the best at each charge that the defect held. A relaxation stops, often at its first step in the second functional, once it is predicted to gain under 4 meV more in the first or 8 meV in the second, and that gain is counted. One that runs out of steps may have up to 50 meV left. The size correction (after Kumagai and Oba) uses a static permittivity taken as 20 to over 200 by axis. In our DFT code's perturbation theory with r²SCAN a polar vibration is imaginary, at 97i cm⁻¹, so the crystal has no static permittivity of its own, and that vibration is taken as real and very soft.", "Only the nearest neighbours are listed, so longer bonds may be left out.", "A shallow level's depth isn't the hybrid's own, since the model takes its mass and permittivity from the study in r²SCAN.", "The remaining notes are on the crystal's structure and ground state.", "A real form can lie above another if it is made at high pressure or temperature. DFT can also misrank two forms, as r²SCAN puts rutile above anatase, and hcp Co above bcc."], "caution": "Some of these results are doubtful; see the notes after them.", "structure": {"cell": {"a": 4.062, "b": 11.565, "c": 4.063}, "sites": [["Sn", "4c", 0, 0.1251, 0.25], ["S", "4c", 0, 0.3476, 0.25]], "relaxed_in": "r²SCAN+rVV10", "starting_structure": "a measured one from the Crystallography Open Database"}, "values": {"host_band_gap_eV": 0.57, "stable_charges": [1, 0], "transition_levels": [{"charges": "+1/0", "above_valence_band_eV": 0.57, "below_conduction_band_eV": 0.0, "kind": "shallow donor"}]}, "ground_state": {"method": "r²SCAN+rVV10", "program": "our DFT code", "energy_above_hull_meV_per_atom": 23, "magnetic_order": "none"}, "notes_on_the_results": {"notes": ["By its imaginary polar vibration the perfect crystal would distort at 0 K, and these numbers are for the undistorted form.", "VASP then ran HSE06 on three of the defect's structures and on the perfect cell, with the atoms held. Those are the states that were stable in r²SCAN or might become so, and the hybrid hasn't tested any other charge. The valence-band top is the perfect cell's highest level, moved by r²SCAN's step from its k-point to the true top, and the gap of 0.6 eV is HSE06's by our DFT code. These values leave out spin–orbit coupling, which narrows the ground state's gap by 0.02 eV.", "As the Fermi level rises through the gap, the defect's charge goes from +1 to 0. (+1/0) is shallow: no deeper state of its electron was found, and a hydrogen-like model with a calculated band mass of 0.22 free-electron masses binds it by under 0.01 eV. No negative state was found to be stable in the gap (though the crossing (+1/−1) lies only 0.19 eV inside the conduction band).", "Counting from the valence-band top, the study from r²SCAN+rVV10's energies, in the same gap, has (+1/0) shallow, under 0.01 eV from the conduction-band bottom by a hydrogen-like model.", "At a charge of +1, it has 5 S at 2.45 to 3.05 Å, where Sn had 5 S at 2.57 to 2.89 Å.", "The remaining notes are on the crystal's structure and ground state.", "The crystal lies 23 meV per atom above another structure of this formula, a measured one (COD 8104281) in space group Pnma.", "In r²SCAN+rVV10, a gap as narrow as this crystal's is often half the real one, or less."]}, "run_times": {"this_property": ["Our DFT code, r²SCAN single point, 2 runs (4 atoms): 4 s (120 k-points) and 5 s (400 k-points) on 4 vCPUs.", "Our DFT code, r²SCAN single point with band energies, 5 runs (4 atoms): from 3 s (240 k-points, bands at 10 k-points) to 15 s (240 k-points, bands at 239 k-points) on 4 vCPUs, summing to 32 s.", "Our DFT code, HSE06 single point with band energies (4 atoms, 300 k-points, bands at 5 k-points): 73 s on 16 vCPUs (AMD EPYC).", "Our DFT code, r²SCAN DFPT Γ-point phonons, permittivity and Born charges with their ground state (4 atoms, 240 k-points, 750-point k-mesh for the density and further k-points of its own for the field's response): 39 s on 16 vCPUs (AMD EPYC).", "pydefect, finite-size charge corrections, 10 runs: 2 to 3 s each on 4 vCPUs, summing to 25 s.", "Its runs, timed or not, include those on the perfect crystal, and the semilocal search for the defect's structures."]}}